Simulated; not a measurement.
{"formula": "GdTaO4", "space_group": "C2/c", "property": "core-level binding energy in X-ray photoemission", "of": {"line": "Ta 4f7/2"}, "method": {"name": "HSE06 without the valence electrons' spin–orbit coupling, with a core electron taken out of one atom in a supercell of 72 atoms, and the valence electrons relaxed (ΔSCF)", "program": "dft", "known_error": "In our tests without moments, this calculation in HSE06 put 15 measured lines of elements past Ti too low by 0.4 to 2.8 eV, so only differences between one element's crystals should be set against measurements."}, "notes": ["The spins were started in the crystal's antiferromagnetic order.", "The hole leaves the supercell charged. The DFT code adds 0.44 eV for its periodic images, with the electrons' permittivity of 4.7 to 5.2 that it gives in PBEsol.", "Counted from the valence band's top, an energy tells as much of that top as of the atom's charge, and a spectrum that is counted from the Fermi level would lie higher.", "By the DFT code's own estimate, its PAW data for the atom with the hole could move these energies by up to 0.25 eV.", "The energies are the calculation's own, with no measured line to set their scale. In the supercell, the DFT code's search for a lower state of the electrons was off. Satellites, vibrations and surfaces are left out.", "The remaining notes are on the crystal's structure and ground state.", "In a wide-gap oxide of Ti, V, Nb, Ta, Mo or W, the gap in r²SCAN is typically 0 to 15% below the measured edge of absorption, by our tests.", "r²SCAN can choose the wrong magnetic order, or give one to a crystal that really has none."], "structure": {"cell": {"a": 7.053, "b": 11.089, "c": 5.087, "beta": 130.35}, "sites": [["Gd", "4e", 0, 0.1317, 0.25], ["Ta", "4e", 0, 0.6006, 0.25], ["O", "8f", 0.1547, 0.2916, 0.6608], ["O", "8f", 0.2394, 0.4685, 0.2074]], "relaxed_in": "r²SCAN", "starting_structure": "a calculated one from the Materials Project"}, "values": {"binding_energy_from_the_valence_band_top_eV": 22.48, "counted_from": "the valence band's top"}, "ground_state": {"method": "r²SCAN", "program": "dft", "energy_above_hull_meV_per_atom": 0, "magnetic_order": "antiferromagnetic"}, "notes_on_the_results": {"notes": ["The same calculation in plain r²SCAN gives 23.61 eV. Part of that difference is the core's own, and alike in all of the element's crystals."]}, "run_times": {"this_property": ["HSE06 single point (12 atoms, 36 k-points, spin-polarised): 31 s on 16 vCPUs (AMD EPYC).", "PBEsol DFPT permittivity and Born charges with their ground state (12 atoms, 60 k-points, 72-point k-mesh for the field's response in a reduced basis, 192-point k-mesh for the sum of the electric susceptibility, spin-polarised): 86 s on 16 vCPUs (AMD EPYC).", "pydefect, image-charge correction: 2 s on 4 vCPUs (AMD EPYC).", "HSE06 ΔSCF core-level binding energy from a ground state and a core-hole run (72 atoms, 6 k-points, spin-polarised): 28 min on 32 vCPUs (AMD EPYC).", "r²SCAN single point (12 atoms, 36 k-points, spin-polarised): 10 s on 4 vCPUs (AMD EPYC).", "r²SCAN ΔSCF core-level binding energy from a ground state and a core-hole run (72 atoms, 6 k-points, spin-polarised): 2.4 min on 16 vCPUs (AMD EPYC).", "Together these used 16 vCPU-hours."]}}